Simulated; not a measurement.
{"formula": "Cs3Bi2Cl9", "space_group": "P-3m1", "property": "band gap", "method": {"name": "HSE06, without phonons or spin–orbit coupling, but for the values that name the coupling", "program": "dft", "known_error": "In our tests on 56 compounds of Tl, Pb or Bi, HSE06 without spin–orbit coupling missed the measured gap by 0.5 eV on average, and was usually too wide."}, "notes": ["The change that spin–orbit coupling makes to the gap is from HSE06 made self-consistent with it.", "In our tests on 16 gaps under 4 eV, HSE06 with the coupling was 0.2 eV narrower than measured on average, and it can be 1 eV narrower in an ionic crystal."], "values": {"band_gap_eV": 3.84, "gap_type": "direct", "valence_top_at": "Γ", "conduction_bottom_at": "Γ", "least_direct_gap_eV": 3.84, "band_gap_with_spin_orbit_eV": 2.73, "gap_type_with_spin_orbit": "indirect", "least_direct_gap_with_spin_orbit_eV": 2.87}, "measured": ["Measured on Cs3Bi2Cl9 (Pnma): optical gap 3.28 eV (the energy of the exciton peak, at room temperature, by spectroscopic ellipsometry, on a single crystal).", "Measured on Cs3Bi2Cl9 (Pnma): smallest direct gap 4.42 eV (295 K, continuum onset)."], "structure": {"cell": {"a": 7.546, "c": 9.373}, "sites": [["Cs", "1a", 0, 0, 0], ["Cs", "2d", "1/3", "2/3", 0.339], ["Bi", "2d", "1/3", "2/3", 0.8084], ["Cl", "3e", 0.5, 0, 0], ["Cl", "6i", 0.1663, 0.8337, 0.661]], "relaxed_in": "r²SCAN+rVV10", "starting_structure": "a calculated one from the Materials Project"}, "ground_state": {"method": "r²SCAN+rVV10", "program": "dft", "energy_above_hull_meV_per_atom": 0, "band_gap_eV": 3.38, "band_gap_with_spin_orbit_eV": 2.31, "magnetic_order": "none"}, "notes_on_the_results": {"notes": ["The remaining notes are on the crystal's structure and ground state.", "The crystal's relaxation began in space group P321 with 14 atoms in the primitive cell, and ended within 0.03 Å of the higher symmetry of space group P-3m1."]}, "run_times": {"this_property": ["HSE06 single point with band energies, 2 runs (14 atoms): 13 s (9 k-points, bands at 1 k-point) and 31 s (18 k-points, bands at 3 k-points) on 16 vCPUs (AMD EPYC).", "HSE06+SOC single point with band energies (14 atoms, 9 k-points, bands at 1 k-point): 1.8 min on 16 vCPUs (AMD EPYC).", "Together these used 41 vCPU-minutes."]}}